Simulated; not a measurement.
{"step": "SiH2CH3* → CH3* + SiH2*", "face": "CsCl-type RuSi(110)", "about": "Part of a network of reactions for the thermal atomic layer deposition of RuSi on itself. The slab was cut from the crystal at rev-vdW-DF2's lattice (a = 2.931 Å), and is 6.3 Å thick, with its lowest 50% of atoms held and Ru and Si outermost. In rev-vdW-DF2 it had the lowest surface energy of 8 endings of 5 low-index faces that aren't polar, each in its smallest cell, at chemical potentials midway between those of the film's equilibria with its two neighbouring solids. In rev-vdW-DF2's tests of this slab with Cl, CO and an adatom, a finer k-mesh than the energies' moved an energy of adsorption by up to 0.03 eV (1.5%), a wider cell (where the site was the same) by 0.02 eV (1.1%), and more held layers by 0.04 eV (2.2%), where the percentages are of those energies' mean size. The film is taken to be this form of the crystal, though it may grow in another, or be amorphous.", "method": "Plane-wave PAW DFT in our DFT code. rev-vdW-DF2 made the structures and vibrations, from starts that learned potentials proposed, and r²SCAN+rVV10, optB88-vdW and RPBE are single points on those structures. optB88-vdW is close kin to rev-vdW-DF2, so their agreement shows little, and RPBE has no dispersion, so it binds large fragments too weakly. A star marks what is adsorbed. Each fragment is alone in its cell on a clean face, where a film that grows is crowded and rough. Energies are electronic, with no zero-point energy unless they say so. The slab is Ru32Si32, with its lowest 32 atoms held, in a cell of 0.97 nm² by 22.5 Å, with a dipole correction. Its k-mesh is 2×2 shifted for structures and 3×3 for energies, which are extrapolated from a Gaussian smearing of 0.2 eV. Each energy had a search for lower electronic states. rev-vdW-DF2's also tested for a magnet, and the other methods have spin only where it found one. Wavenumbers are with the slab held still, so by the reduced mass the stretch of a bond to one of its atoms is too low, by up to about half where that atom is much the lighter. Reactants and products are each at their lowest found, and apart, from runs that aren't among those timed here. Atoms count as bonded within 1.22 times the sum of their covalent radii plus 0.1 Å, and hollows of different stacking aren't told apart.", "search": "The learned potential PET-MAD began 18 scans and 40 guesses with the bonds half made, and refined the lowest, which it also tried at 24 other places. Another learned potential climbed from 32 copies of the lowest tops. DFT tried 4 of the lowest paths, and a lower one may exist. Moves between sites and conformers are taken to be faster than the step. One calculator jumped between all these structures, which is the likely cause of any warning on its trajectory's energy.", "known_errors": ["Against 15 barriers of small molecules on Ru, Rh, Ir and NiAl, derived from measurements (three are those of functionals that match molecular beams, one of them RPBE), the mean absolute error was 0.41 eV (46% of the mean size) in rev-vdW-DF2, 0.50 (55%) in r²SCAN+rVV10, 0.35 (39%) in optB88-vdW and 0.16 (18%) in RPBE. On average rev-vdW-DF2 put the 7 from the gas 0.56 eV (77%) too low, the 5 splittings on the surface 0.29 eV (31%) too low and the 3 recombinations 0.28 eV (22%) too high. In rev-vdW-DF2, 29 differences between them of over 0.2 eV (0.87 on average) were 58% off, and 86% had the right sign. So rev-vdW-DF2 missed our pass mark (0.2 eV and 25%, with differences under 50% off and 85% right in sign). RPBE met it. Trends between faces are barely tested. No measured case had a halogen, a precursor or a large ligand, or was on Mo or a silicide.", "A random 162 steps were searched again on PET-MAD alone, about three times as hard and from another seed. In rev-vdW-DF2 its top was over 0.1 eV lower (about 14% of a typical barrier) in 24, and that much higher in 11. Only 10 of the lower ones were converged saddles that lead to the products, and those were at most 0.5 eV lower.", "As a test of the program alone, VASP made r²SCAN+rVV10 single points on the same structures for 1099 steps of smaller fragments without spin. Its barriers differed from our DFT code's by a mean 0.004 eV (0.6% of their mean size), and by at most 0.03."], "outcome": "The top is a saddle that was converged on DFT's forces, with a negative curvature along its mode. DFT relaxations from its two sides gave the structures before and after it. Those could stop at 0.05 eV/Å, so either may be a shelf and no true minimum.", "top_above_the_reactants_eV": {"rev-vdW-DF2": 1.26, "r²SCAN+rVV10": 1.3, "optB88-vdW": 1.25, "RPBE": 1.33, "range": "0.08 eV, 6% of their mean size (0.05 eV without RPBE)"}, "reaction_energy_eV": {"rev-vdW-DF2": 0.97, "r²SCAN+rVV10": 1.11, "optB88-vdW": 0.94, "RPBE": 1.07, "range": "0.17 eV, 17% of their mean size (0.17 eV without RPBE)", "signs": "agree"}, "rates": {"about": "By transition-state theory, at kT/h over the highest in free energy of the top and the two sides, with no tunnelling, diffusion or count of equivalent paths. Where two fragments meet, a constant is per site, and is to be multiplied by both coverages. The adsorbate's atoms vibrate harmonically on a rigid slab, with imaginary modes and those under 50 cm⁻¹ raised to that, which understates the entropy of what is loosely bound.", "°C": [200, 300, 400], "forward": {"rev-vdW-DF2_zero_point_change_to_the_top_eV": -0.05, "rev-vdW-DF2_prefactor_over_the_top_at_300_°C_per_s": "2.4e+12", "log10_rate_constant_per_s": {"rev-vdW-DF2": [-0.6, 1.7, 3.3], "r²SCAN+rVV10": [-1.0, 1.4, 3.1], "optB88-vdW": [-0.5, 1.8, 3.4], "RPBE": [-1.3, 1.1, 2.8], "range": [0.8, 0.7, 0.6], "range_without_RPBE": [0.5, 0.4, 0.3]}}, "backward": {"rev-vdW-DF2_zero_point_change_to_the_top_eV": -0.02, "rev-vdW-DF2_prefactor_over_the_top_at_300_°C_per_s": "5.6e+11", "log10_rate_constant_per_s": {"rev-vdW-DF2": [8.8, 9.3, 9.7], "r²SCAN+rVV10": [9.9, 10.2, 10.4], "optB88-vdW": [8.6, 9.2, 9.5], "RPBE": [9.2, 9.6, 9.9], "range": [1.3, 1.0, 0.9], "range_without_RPBE": [1.3, 1.0, 0.9]}}}, "in_rev-vdW-DF2": {"apart": {"SiH2CH3*": "Si to 2 Ru; H to 1 Ru", "CH3*": "C to 1 Ru", "SiH2*": "Si to 2 Ru and 2 Si"}, "along_the_path": {"before": {"eV_against_the_top_on_the_structures_mesh": -1.29, "parting_C1–Si5_Å": 1.89, "bonded": "Si to 2 Ru; H to 1 Ru"}, "top": {"eV_against_the_top_on_the_structures_mesh": 0.0, "parting_C1–Si5_Å": 2.36, "bonded": "C to 1 Si; Si to 2 Ru and 2 Si; H to 1 Ru"}, "after": {"eV_against_the_top_on_the_structures_mesh": -0.26, "parting_C1–Si5_Å": 3.27, "bonded": "C to 1 Si; Si to 2 Ru and 1 Si; H to 1 Ru"}}, "at_the_top": {"bonds_to_the_slab_Å": {"C1–Si(s)": [2.07], "Si5–Ru(s)": [2.3, 2.4], "Si5–Si(s)": [2.5, 2.9], "H7–Ru(s)": [1.71]}, "own_bonds_Å": {"C1–H2": 1.1, "C1–H3": 1.11, "C1–H4": 1.1, "C1–Si5": 2.36, "Si5–H6": 1.5, "Si5–H7": 1.79}, "bader_charge_e": -0.11, "bader_charges_e": {"C1": -0.71, "H2": 0.05, "H3": 0.02, "H4": 0.05, "Si5": 1.46, "H6": -0.62, "H7": -0.36}, "work_function_eV": {"clean": 5.14, "with_it": 4.41}, "d_band_centre_of_the_bonded_atoms_when_clean_eV": -1.33, "largest_move_of_a_slab_atom_Å": 0.62, "wavenumbers_cm-1": "147i 101 139 159 229 348 383 442 542 639 698 745 869 1214 1362 1391 1659 2114 2884 2967 3033", "structure_Å": "C1 0.00 0.00 2.66; H2 -1.00 -0.39 2.89; H3 0.66 -0.38 3.47; H4 0.02 1.09 2.78; Si5 1.72 -1.37 1.81; H6 2.22 -1.73 3.17; H7 2.78 0.06 1.73; Si(s) -0.05 -0.09 0.59; Si(s) 3.57 -2.57 -0.06; Ru(s) 2.67 -0.09 0.03; Ru(s) 0.95 -2.43 -0.08"}}, "run_times": ["a search for a fragment's poses with the learned potential PET-MAD (71 atoms): 191 s on 16 vCPUs (AMD EPYC).", "a search for a step's saddles with the learned potential PET-MAD (71 atoms): 1,031 s on 16 vCPUs (AMD EPYC).", "rev-vdW-DF2 search for a saddle and its ends in our DFT code, with the learned potential PET-MAD choosing the steps, 2 runs (71 atoms): 298 to 637 s each on 16 vCPUs (AMD EPYC).", "rev-vdW-DF2 relaxation of a slab in our DFT code (64 atoms): 22 s on 16 vCPUs (AMD EPYC).", "rev-vdW-DF2 single point on a slab in our DFT code, with a search for lower electronic states, 3 runs (64 to 71 atoms): 13 to 154 s each on 16 vCPUs (AMD EPYC).", "r²SCAN+rVV10 single point on a slab in our DFT code, with a search for lower electronic states, 2 runs (64 to 71 atoms): 57 to 107 s each on 16 vCPUs (AMD EPYC).", "optB88-vdW single point on a slab in our DFT code, with a search for lower electronic states, 2 runs (64 to 71 atoms): 25 to 48 s each on 16 vCPUs (AMD EPYC).", "RPBE single point on a slab in our DFT code, with a search for lower electronic states, 2 runs (64 to 71 atoms): 15 to 28 s each on 16 vCPUs (AMD EPYC).", "searches for saddles and their ends with a learned potential, and not DFT (71 atoms): 22 s on one shared H100.", "rev-vdW-DF2 force constants of an adsorbate by finite differences in our DFT code, 2 runs (71 atoms): 140 to 298 s each on 16 vCPUs (AMD EPYC)."]}